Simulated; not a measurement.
{"formula": "Al2Cr4Se9", "space_group": "P-3c1", "property": "effective masses", "method": {"name": "r²SCAN without spin–orbit coupling or phonons, as the bare bands' conductivity masses, averaged over each edge's carriers at 300 K", "program": "The DFT code and BoltzTraP2 26.3.1", "known_error": "We have no test on magnets, whose masses depend strongly on the functional."}, "notes": ["A carrier's mass is the harmonic mean over directions.", "The distance to the next band is the least at one k-point, among the states within 0.1 eV of the edge.", "A density-of-states mass is that of one band with both spins which would hold as many carriers.", "The moments are held in their order, which a real crystal may have lost at 300 K. Another order, even of nearly the same energy, can halve or double a heavy mass.", "The remaining notes are on the crystal's structure and ground state.", "r²SCAN can choose the wrong magnetic order, or give one to a crystal that really has none."], "caution": "Some of these results are doubtful; see the notes after them.", "structure": {"cell": {"a": 6.386, "c": 17.167}, "sites": [["Al", "4c", 0, 0, 0.1531], ["Cr", "4d", "1/3", "2/3", 0.012], ["Cr", "4d", "1/3", "2/3", 0.321], ["Se", "6f", 0.3083, 0, 0.25], ["Se", "12g", 0.0257, 0.3593, 0.9168]], "relaxed_in": "r²SCAN", "starting_structure": "a calculated one from the Alexandria database"}, "values": {"electron_mass_mₑ": 0.6, "electron_masses_by_direction_mₑ": {"in the ab plane": 0.63, "along c": 0.55}, "electron_density_of_states_mass_mₑ": 0.56, "effective_density_of_conduction_states_at_300_K_per_cm3": 1.1e+19, "conduction_bottom_at": "K", "distance_to_the_next_conduction_band_of_its_spin_eV": 0.19, "distance_to_the_conduction_bottom_of_the_other_spin_eV": 0.78, "hole_mass_mₑ": 0.54, "hole_masses_by_direction_mₑ": {"in the ab plane": 0.83, "along c": 0.32}, "hole_density_of_states_mass_mₑ": 0.34, "effective_density_of_valence_states_at_300_K_per_cm3": 4.9e+18, "valence_top_at": "Γ", "distance_to_the_next_valence_band_of_its_spin_eV": 0.12, "distance_to_the_valence_top_of_the_other_spin_eV": 0.13}, "ground_state": {"method": "r²SCAN", "program": "dft", "energy_above_hull_meV_per_atom": 66, "magnetic_order": "ferromagnetic"}, "notes_on_the_results": {"notes": ["The gap of these bands, 0.45 eV, is well under HSE06's, 0.76, but HSE06 can overstate the gaps of such compounds, so either may be the nearer.", "The real crystal may be a metal, without these band edges.", "The remaining notes are on the crystal's structure and ground state.", "The gap depends on the magnetic order: on the k-points of the final runs in r²SCAN, an order with opposed spins at +15.2 meV per Cr has a gap about 0.5 eV wider than the given order's.", "Without a U, the gap in r²SCAN of a compound with moments on an open d shell can be several times too narrow."]}, "run_times": {"this_property": ["r²SCAN single point with band energies, 8 runs (30 atoms, 72 k-points, spin-polarised): from 34 s (bands at 19 k-points) to 3.9 min (bands at 160 k-points) on 16 vCPUs, summing to 14 min.", "BoltzTraP2, band interpolation and Boltzmann transport (30 atoms, 14 bands, 440 irreducible k-points): 28 s on 4 vCPUs (AMD EPYC).", "Together these used 3.9 vCPU-hours."]}}